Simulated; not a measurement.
{"formula": "K3Ta2AsS11", "space_group": "Cc", "property": "refractive index and optical absorption", "method": {"name": "r²SCAN by independent particles, moved to HSE06's gap, without excitons, local fields, phonons or spin–orbit coupling", "program": "dft", "known_error": "In our tests on 54 crystals with direct gaps over 1.2 eV, it missed the refractive index measured below the gap by 3% on average, while Abbe numbers were about a quarter too high, and absorption near the edge was often only half the measured."}, "notes": ["The onsets share the error of HSE06's gap. In our tests on 150 semiconductors to which it gave 1 to 4 eV, HSE06 missed the measured gap by 0.3 eV on average, and was up to about 1 eV too narrow in ionic ones.", "Coordinates of k are in the reciprocal axes of the conventional cell.", "The remaining notes are on the crystal's structure and ground state.", "The gap in r²SCAN is typically 20 to 30% too narrow, by our tests."], "caution": "The crystal's structure or ground state is in some doubt; see the notes after the results.", "structure": {"cell": {"a": 14.444, "b": 12.679, "c": 9.607, "beta": 99.81}, "sites": [["K", "4a", 0, 0.0661, 0], ["K", "4a", 0.1236, 0.413, 0.7592], ["K", "4a", 0.2455, 0.0709, 0.6598], ["Ta", "4a", 0.1998, 0.23, 0.2801], ["Ta", "4a", 0.3892, 0.2914, 0.098], ["As", "4a", 0.4626, 0.1496, 0.8344], ["S", "4a", 0.0368, 0.1667, 0.6865], ["S", "4a", 0.0974, 0.3024, 0.0721], ["S", "4a", 0.1176, 0.3488, 0.4263], ["S", "4a", 0.1327, 0.0803, 0.3324], ["S", "4a", 0.2048, 0.2047, 0.0263], ["S", "4a", 0.3028, 0.4562, 0.0386], ["S", "4a", 0.3077, 0.4066, 0.2444], ["S", "4a", 0.3315, 0.2506, 0.4795], ["S", "4a", 0.3668, 0.1666, 0.3103], ["S", "4a", 0.4001, 0.3104, 0.844], ["S", "4a", 0.4066, 0.0993, 0.0324]], "relaxed_in": "r²SCAN", "starting_structure": "a measured one from the Crystallography Open Database"}, "values": {"refractive_index_at_long_wavelengths": 2.35, "electronic_permittivity": 5.5, "refractive_index_at_589_nm": 2.52, "refractive_index_at_589_nm_by_polarisation": {"along b": 2.4, "at 46° from c": 2.46, "at 36° from a": 2.69}, "birefringence_at_long_wavelengths": 0.21, "birefringence_at_589_nm": 0.288, "abbe_number": 8.3, "onset_of_direct_absorption_at_1_per_μm_eV": 2.86, "onset_above_band_gap_eV": 0.08, "onset_of_direct_absorption_at_10_per_μm_eV": 2.93, "direct_absorption_at_589_nm_per_μm": 0, "efficiency_of_an_ideal_solar_cell_0.5_μm_thick_by_direct_absorption_percent": 6.1}, "ground_state": {"method": "r²SCAN", "program": "dft", "energy_above_hull_meV_per_atom": 0, "magnetic_order": "none"}, "notes_on_the_results": {"notes": ["Every transition is moved up by 0.65 eV, which makes the least direct gap 2.86 eV, as in HSE06. The band gap in HSE06 is 2.78 eV, and without phonons nothing is absorbed between the two.", "The transition across r²SCAN's least direct gap, at a point near k = (0.2, 0.8, −0.37), is weak: its Kane energy 2|p|²/m is 0.22 eV, as a mean over polarisations. That is summed over the 2 transitions within about 0.03 eV of the lowest. The first transition at that point whose mean Kane energy is 1 eV or more lies 0.93 eV higher. But absorption is strong just above that gap, so the transition across the least direct gap doesn't describe the edge.", "The polarisations' onsets lie close together: their spread, from where one reaches 1 per μm to where all do, is 0.06 eV.", "Up to 10 eV, the mean ε₂, smoothed by 0.1 eV, has peaks of 6.1 at 4.6 eV, 6.1 at 5.7 eV, 6.0 at 6.7 eV and 5.5 at 8.3 eV.", "Sunlight (AM1.5G) offers 3.2 mA/cm² above the band gap of 2.78 eV, of which a film 500 nm thick on a mirror, with no reflection at its front, absorbs 2.7 by direct transitions. With only the radiative loss of a perfect absorber with that gap, a film's efficiency would be 6.1%.", "The remaining notes are on the crystal's structure and ground state.", "Its volume ends 5% larger than in the measured structure from which it began, which is beyond the usual error."]}, "run_times": {"this_property": ["HSE06 single point with band energies (34 atoms, 12 k-points, bands at 6 k-points): 75 s on 32 vCPUs (AMD EPYC).", "r²SCAN single point with independent-particle optics, 2 runs (34 atoms, 24 k-points): 65 s (1 k-point for the optics, 79 empty bands) and 9.8 min (177 empty bands, k·p interpolation between the k-points) on 16 vCPUs (Intel Xeon).", "Together these used 3.6 vCPU-hours."]}}